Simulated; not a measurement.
{"property": "adsorption energy", "adsorbate": "HfCl4", "adsorbate_name": "hafnium tetrachloride", "adsorbate_formula": "Cl4Hf", "surface": "bare amorphous Al₂O₃", "series": ["Adsorption of the compounds MCl4 on bare amorphous Al₂O₃, changing the central atom M", "Adsorption of HfCl4 on bare Al₂O₃, changing its form and face", "Adsorption of HfCl4 on amorphous Al₂O₃, changing how the surface is ended"], "definition": "The energy of the slab with one adsorbate, less those of the relaxed clean slab and the free adsorbate, so that a negative one means binding. It has no zero-point, thermal or spin–orbit term.", "method": "Plane-wave PAW DFT, with a dipole correction and Gaussian smearing of 0.01 eV, extrapolated to none. r²SCAN+rVV10 relaxed the slabs at a cutoff of 570 eV with the Γ point. rev-vdW-DF2, RPBE-D3, HSE06-D3 and ωB97M-V are self-consistent single points on those structures, at 510 eV (570 for ωB97M-V). D3 is the dftd3 library's, with zero damping for RPBE and Becke–Johnson damping for HSE06. The free adsorbate is in a box, at Γ. The DFT code's cutoffs are the middle of a smooth edge, and its single points have its search for lower electronic states. The slab's runs have no spin, and that with the adsorbate was tested for a magnetic state.", "slab": "The slab was cut from a glass that the learned potential PET-MAD-S 1.6 quenched from the melt, and that r²SCAN+rVV10 relaxed to zero stress. Its lower part is held, and carries three split water molecules. That potential placed the water, and annealed the slab, and r²SCAN+rVV10 then chose among several forms. Its cell has 36 Al, 57 O and 6 H, and one adsorbate on one side, which is 0.90 per nm².", "search": "The learned potential PET-MAD with D3 and another learned potential proposed poses from 208 starts and 48 further moves. DFT took a few steps in 12 trials, and went on to relax 3. The search was for the whole molecule, and didn't look for its reactions, whose products may lie much lower. Starts were put in contact, so a barrier may lie between the gas and a structure here.", "known_errors": "Against 25 measured energies of small molecules on bare MgO, TiO₂ and ZnO, r²SCAN+rVV10 passed our check. It missed them by 0.12 eV on average (20% of their mean), always binding too strongly, and changes between like cases by 0.08 eV (23%). The other methods' errors in the energies were 9% in rev-vdW-DF2, 17% in RPBE-D3, 24% in HSE06-D3 and 19% in ωB97M-V. None of those adsorbates had Cl or Hf, so this case counts as unchecked. In 76 adsorptions of molecules on silicon and, less often, its oxide and nitride, mostly weak ones, the mean differences from our values corrected to CCSD(T) were 8% (0.05 eV) for r²SCAN+rVV10, 10% for rev-vdW-DF2, 12% for ωB97M-V, 15% for RPBE-D3 and 17% for HSE06-D3. In 70 random cases, two searches that were at least as thorough as this one differed by over 0.05 eV in five (by up to 1.2 eV, or about 50%), and in a sixth only one of them found a minimum with the molecule whole. So a lower structure is missed in a few per cent or more. In 25 cases, 1.3 to 2 times the area moved the energy by 0.02 eV on average (1%), and 0.19 at most. In 27 cases on nine crystalline faces, a slab half as thick again moved it by 0.01 eV on average (1%) and 0.08 at most, but on rutile TiO₂(110) the thickness moved it by up to 0.3 eV (12%). ", "notes": ["This is one patch of 1.1 nm² of one glass, whose sites differ from each other and from other patches'."], "adsorption_energy_eV": {"r²SCAN+rVV10": -3.08, "rev-vdW-DF2": -2.72, "RPBE-D3": -2.42, "HSE06-D3": -3.25, "ωB97M-V": -3.14}, "agreement": "The 5 functionals agree on the sign. They span 0.83 eV, or 27% of r²SCAN+rVV10's value.", "lower_product_from_another_start": {"about": "So in r²SCAN+rVV10 the whole adsorbate is at best metastable. The barrier to this wasn't calculated and may be high, and other products may lie lower.", "binding": "It is split into Cl3Hf (bonded to the surface's Al and O) and Cl (bonded to the surface's Al). Within the adsorbate 1 Hf–Cl bond opened. Within the slab 1 Al–O bond opened and 1 Al–O bond formed.", "energy_from_the_same_zero_eV": {"r²SCAN+rVV10": -3.25, "rev-vdW-DF2": -2.87, "RPBE-D3": -2.64, "HSE06-D3": -3.43, "ωB97M-V": -3.32}}, "log10_of_the_desorption_rate_per_s": {"about": "Only an estimate, which takes the binding energy for the barrier. Its prefactor of 1e16 per second is assumed, and could be off by two or three powers of ten. Each 0.1 eV of error in the energy is about another, and r²SCAN+rVV10 mostly binds too strongly, so the true rate is probably higher, and may lie outside the range. A reaction may come first.", "150 °C": {"r²SCAN+rVV10": -21, "range_over_the_functionals": [-23, -13]}, "300 °C": {"r²SCAN+rVV10": -11, "range_over_the_functionals": [-13, -5]}}, "in_r²SCAN+rVV10": {"geometry": {"about": "A bond here is a distance within 0.4 Å of the sum of two covalent radii, or 0.3 Å with H.", "binding": "Its Hf is bonded to 2 O of the surface; 2 of its Cl are each bonded to 1 Al of the surface. Within the slab 1 Al–O bond formed.", "bonds_to_the_surface": {"adsorbate Hf (which had bonds to 4 Cl) to surface O (which had bonds to 2 Al)": {"ang": [2.13], "bond_index_ICOBI": [0.57]}, "adsorbate Hf (which had bonds to 4 Cl) to surface O (which had bonds to 3 Al)": {"ang": [2.14], "bond_index_ICOBI": [0.48]}, "adsorbate Cl (which had bonds to 1 Hf) to surface Al (which had bonds to 3 O)": {"ang": [2.25], "bond_index_ICOBI": [0.57]}, "adsorbate Cl (which had bonds to 1 Hf) to surface Al (which had bonds to 4 O)": {"ang": [2.35], "bond_index_ICOBI": [0.54]}}, "height_of_its_lowest_Cl_over_the_outermost_O_ang": 1.16, "its_most_changed_bonds_free_and_adsorbed_ang": {"Hf–Cl": [[2.3, 2.577], [2.3, 2.559], [2.3, 2.355], [2.3, 2.352]]}, "largest_move_in_the_slab_but_for_H_ang": {"O": 0.61}, "shortest_distance_to_its_periodic_images_ang": 5.66}, "parts_of_the_energy_eV": {"straining_the_slab": 1.71, "straining_the_adsorbate": 2.09, "between_its_periodic_images_without_the_slab": 0.0, "joining_the_two_in_those_shapes": -6.88}, "rVV10's_term_within_the_whole_eV": -0.44, "bader_charges_e": {"net_on_the_adsorbate's_atoms": -0.22, "at_its_closest_bonds_before_and_after": {"surface O (which had bonds to 2 Al)": [-1.68, -1.58], "adsorbate Hf (which had bonds to 4 Cl)": [2.39, 2.53], "surface O (which had bonds to 3 Al)": [-1.71, -1.63], "surface Al (which had bonds to 3 O)": [2.54, 2.56]}}, "dipole_of_the_free_adsorbate_debye": 0.01, "shift_of_the_vacuum_level_on_adsorption_eV": 0.57, "vibrations": {"about": "Harmonic and unscaled. The slab is fixed but for atoms bonded to the adsorbate (unless 6.5 or more times as heavy as their partner), so some modes are partly the slab's. The zero-point change is with all of it fixed. The adsorbed list has only modes with over 12% of their kinetic energy on the adsorbate, so it may lack the Hf–O and Al–Cl stretching against the surface, in which mostly the slab's lighter atom moves. Modes against the surface are rough, and those under 100 cm⁻¹ aren't listed.", "free_per_cm": [398, 396, 396, 383, 103, 103, 103, 103, 103], "adsorbed_per_cm": [400, 382, 363, 347, 337, 233, 222, 207, 183, 161, 131, 116], "change_of_zero_point_energy_on_adsorption_eV": 0.04}, "structure": {"about": "In Å, from the slab's nearest atom, with z along the outward normal.", "cell_ang": [[10.363, 0.0, 0.0], [-0.074, 10.699, 0.0], [0.0, 0.0, 31.0]], "adsorbate": ["Hf -0.03 -1.67 1.33", "Cl 0.19 -1.90 3.66", "Cl 0.11 -4.22 1.16", "Cl -2.33 -1.20 1.48", "Cl 2.39 -0.79 1.47"], "nearest_atoms_of_the_slab": ["O 0.00 0.00 0.00", "O -0.27 -2.29 -0.71", "Al 1.70 0.29 -0.37", "Al -0.02 -3.97 -1.18", "Al -1.22 -0.81 -1.22", "O 2.20 -0.94 -1.56", "O 0.30 -5.67 -1.51", "O -2.78 -1.86 -1.47", "O 2.64 1.62 -0.80", "O -2.38 0.58 -1.46", "O 1.50 -3.56 -2.05", "Al 3.90 -1.14 -1.92", "Al -3.75 -0.45 -1.94"]}}, "orbital_levels_from_the_vacuum_eV": {"about": "A thin slab's edges differ from a thick crystal's, and may be those of either face. An empty level within 1.2 eV of the vacuum is left out.", "r²SCAN+rVV10": {"clean_slab_over_the_whole_zone": {"highest_filled": -7.2, "lowest_empty": -2.87}, "free_adsorbate": {"highest_filled": -8.66, "lowest_empty": -2.77}, "with_the_adsorbate_on_the_mesh": {"highest_filled": -7.87, "lowest_empty": -3.48, "shares_of_those_on_the_adsorbate": [0.03, 0.04]}}, "HSE06": {"clean_slab_over_the_whole_zone": {"highest_filled": -8.03, "lowest_empty": -2.64}, "free_adsorbate": {"highest_filled": -9.29, "lowest_empty": -2.47}, "with_the_adsorbate_on_the_mesh": {"highest_filled": -8.71, "lowest_empty": -3.25, "shares_of_those_on_the_adsorbate": [0.22, 0.03]}}}, "runs_below": "They are those on the slab with its adsorbate, and any that ran out of memory. The references' had like inputs, and are left out with their warnings. The first steps were stopped after six on purpose, which the DFT code can call a failure.", "run_times": ["relaxations with a learned potential, and not DFT (104 atoms): 39 s on one shared H100.", "search for poses with the learned potential PET-MAD-S 1.6.0 and D3 (104 atoms): 1,101 s on 16 vCPUs (AMD EPYC).", "r²SCAN+rVV10 first steps from several poses in the DFT code, 4 runs (104 atoms): 121 to 278 s each on 8 vCPUs (AMD EPYC).", "r²SCAN+rVV10 relaxation, 3 runs (104 atoms): 86 to 207 s each on 8 vCPUs (AMD EPYC).", "r²SCAN+rVV10 forces at displaced structures, for vibrations, in the DFT code (104 atoms): 1,484 s on 8 vCPUs (AMD EPYC).", "r²SCAN+rVV10 single point, 2 runs (104 atoms): 132 to 238 s each on 8 vCPUs (AMD EPYC).", "rev-vdW-DF2 and RPBE single points, 2 runs (104 atoms): 57 s each on 8 vCPUs (AMD EPYC).", "HSE06 single point, 2 runs (104 atoms): 12 to 17 s each on one H200.", "ωB97M-V single point, 2 runs (104 atoms): 24 s each on one H200."]}